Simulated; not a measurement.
{"formula": "C12H17NO4S", "space_group": "P2_1", "property": "effective masses", "method": {"name": "r²SCAN+rVV10 without spin–orbit coupling or phonons, as the bare bands' conductivity masses, averaged over each edge's carriers at 300 K", "program": "The DFT code and BoltzTraP2 26.3.1"}, "notes": ["A carrier's mass is the harmonic mean over directions.", "The distance to the next band is the least at one k-point, among the states within 0.1 eV of the edge.", "A density-of-states mass gives the effective density of states at 300 K, and can lie under the conductivity mass where a band isn't parabolic.", "Values are capped at 50 mₑ. A heavier mass is only rough, and the interpolation's noise can make it far too light.", "Coordinates of k are in the reciprocal axes of the conventional cell.", "The remaining notes are on the crystal's structure and ground state.", "In a crystal of molecules, the gap in r²SCAN+rVV10 was typically 35 to 45% narrower than by G₀W₀ in our tests."], "caution": "The crystal's structure or ground state is in some doubt; see the notes after the results.", "structure": {"cell": {"a": 8.489, "b": 7.83, "c": 9.426, "beta": 88.04}, "sites": [["C", "2a", -0.0256, 0, 0.3556], ["C", "2a", 0.0605, 0.9047, 0.2545], ["C", "2a", 0.0415, 0.0395, 0.4845], ["C", "2a", 0.1905, 0.56, 0.6716], ["C", "2a", 0.1729, 0.44, 0.132], ["C", "2a", 0.2126, 0.8508, 0.2816], ["C", "2a", 0.2667, 0.0985, 0.9854], ["C", "2a", 0.1933, 0.9845, 0.512], ["C", "2a", 0.3012, 0.4156, 0.7088], ["C", "2a", 0.2713, 0.2992, 0.1979], ["C", "2a", 0.2789, 0.8907, 0.4106], ["C", "2a", 0.3655, 0.1986, 0.0862], ["H", "2a", -0.0092, 0.3719, 0.8458], ["H", "2a", 0.0564, 0.0679, 0.9106], ["H", "2a", 0.0953, 0.777, 0.784], ["H", "2a", -0.0255, 0.1114, 0.5642], ["H", "2a", 0.236, 0.6263, 0.5772], ["H", "2a", 0.1806, 0.631, 0.8896], ["H", "2a", 0.1943, 0.2157, 0.2616], ["H", "2a", 0.2881, 0.7611, 0.789], ["H", "2a", 0.2776, 0.7757, 0.2026], ["H", "2a", 0.2601, 0.3515, 0.8057], ["H", "2a", 0.3063, 0.3235, 0.6222], ["H", "2a", 0.2435, 0.014, 0.6136], ["H", "2a", 0.42, 0.464, 0.724], ["H", "2a", 0.3962, 0.8459, 0.4333], ["H", "2a", 0.4396, 0.2863, 1.0227], ["H", "2a", 0.4451, 0.1083, 0.1348], ["H", "2a", 0.4871, 0.4855, 0.23], ["O", "2a", 0.0311, 0.456, 0.1787], ["O", "2a", 0.1187, 0.1453, 0.9821], ["O", "2a", 0.2374, 0.5305, 0.0382], ["O", "2a", 0.3237, 0.9839, 0.9113], ["N", "2a", 0.1872, 0.6895, 0.7896], ["S", "2a", 0.4003, 0.3958, 0.327]], "relaxed_in": "r²SCAN+rVV10", "starting_structure": "a measured one from the Crystallography Open Database"}, "values": {"electron_mass_mₑ": 6.4, "electron_masses_by_direction_mₑ": {"along a": 3.2, "along b": 11, "normal to the ab plane": 17}, "electron_density_of_states_mass_mₑ": 5.3, "effective_density_of_conduction_states_at_300_K_per_cm3": 3.1e+20, "conduction_bottom_at": "zone-boundary point k = (0.5, 0, 0.5)", "distance_to_the_next_conduction_band_eV": 0.0, "hole_mass_mₑ": 11, "hole_masses_by_direction_mₑ": {"along b": 7.7, "at 2° from a": 8.2, "at 2° from the normal to the ab plane": "over 50"}, "hole_density_of_states_mass_mₑ": 8.8, "effective_density_of_valence_states_at_300_K_per_cm3": 6.6e+20, "valence_top_at": "Γ", "distance_to_the_next_valence_band_eV": 0.0}, "ground_state": {"method": "r²SCAN+rVV10", "program": "dft", "energy_above_hull_meV_per_atom": 127, "magnetic_order": "none"}, "notes_on_the_results": {"notes": ["Holes, whose edge lies at Γ: 7.73 mₑ along b, 8.23 at 2° from a and 95 at 2° from the normal to the ab plane, with a harmonic mean of 11.5. Their density-of-states mass, with all bands and valleys, is 8.81 mₑ. At the edge's own wavevector, the next band lies 0.18 eV lower. Among the states within 0.1 eV of the edge, that vertical distance falls to zero.", "The remaining notes are on the crystal's structure and ground state.", "The crystal's relaxation moved far from the starting structure.", "Its volume ends 10% smaller and its cell's a ends 6% shorter than in the measured structure from which it began. The calculation leaves out thermal and zero-point expansion."], "on_the_method": {"known_error": "We have no test on crystals of molecules or on bands as narrow as its electrons' and holes', whose masses depend strongly on the functional, and whose real carriers often hop as small polarons."}}, "run_times": {"this_property": ["r²SCAN+rVV10 single point with band energies, 6 runs (70 atoms, 3×3×3 k-mesh): from 9 s (bands at 1 k-point) to 2.0 min (bands at 320 k-points) on 16 vCPUs, summing to 6.1 min.", "BoltzTraP2, band interpolation and Boltzmann transport (70 atoms, 7 bands, 235 irreducible k-points): 3 s on 4 vCPUs (AMD EPYC).", "Together these used 97 vCPU-minutes."]}}